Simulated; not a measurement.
{"material": "amorphous Si₈₈K₁₂ oxide", "nominal_atomic_percent": {"K": 4.26, "O": 64.54, "Si": 31.21}, "how_its_cells_were_made": "The learned potential PET-MAD-S 1.6 cooled 6 melts of about 100 atoms (starting temperature 4000 to 4500 K) at 89 to 99 K/ps, with its pressure corrected to DFT's, to 45% of their starting temperature, and then to 300 K in a few ps. VASP, in r²SCAN+rVV10 without spin, then relaxed each glass's atoms and volume at 0 K. Springs kept the hot anions from pairing. So fast a quench leaves more disorder than a real glass has, and the composition may really crystallise or unmix.", "cell": "Number 6 of 6. One cell's values scatter about the glass's.", "atoms_in_the_cell": {"K": 6, "O": 65, "Si": 31}, "structure": {"method": "A learned potential's quench, last relaxed in r²SCAN+rVV10 by our DFT code.", "cubic_cell_side_angstrom": 11.914, "positions_angstrom": {"K": [[5.39, 0.93, 10.5], [0.59, 11.57, 2.27], [2.2, 10.98, 8.29], [10.25, 2.81, 3.6], [8.76, 7.7, 1.37], [4.6, 10.26, 1.65]], "O": [[11.08, 0.33, 4.53], [0.07, 5.56, 4.84], [8.11, 4.2, 10.67], [4.19, 6.81, 6.52], [8.64, 1.7, 10.48], [4.59, 10.52, 10.91], [6.11, 10.96, 7.35], [6.9, 0.67, 1.17], [10.93, 8.88, 11.22], [2.46, 2.86, 7.29], [4.01, 4.81, 8.03], [7.36, 1.27, 7.81], [1.3, 3.31, 11.29], [7.47, 0.27, 5.39], [9.34, 11.75, 0.38], [3.62, 8.03, 10.85], [0.61, 7.94, 5.89], [0.52, 4.4, 2.59], [7.67, 2.05, 3.37], [4.46, 5.26, 2.16], [3.74, 3.43, 0.39], [8.5, 2.78, 1.0], [9.44, 4.73, 8.47], [2.63, 6.97, 8.71], [6.57, 2.69, 5.75], [4.54, 7.25, 3.95], [0.96, 1.08, 6.36], [10.4, 9.22, 8.56], [0.05, 6.99, 2.17], [8.7, 10.9, 7.37], [7.52, 11.28, 10.85], [7.37, 6.25, 9.26], [10.44, 6.82, 9.66], [1.15, 8.96, 3.47], [11.23, 11.35, 7.22], [3.09, 0.21, 2.79], [11.79, 5.34, 0.22], [5.5, 8.89, 5.95], [9.9, 5.27, 2.15], [1.03, 10.54, 5.55], [1.08, 9.12, 0.93], [7.38, 9.94, 1.43], [4.99, 2.34, 7.87], [3.76, 2.84, 2.97], [10.56, 3.19, 11.33], [1.3, 3.26, 4.86], [2.99, 8.88, 5.34], [1.85, 5.66, 6.66], [5.99, 3.14, 1.61], [2.56, 5.47, 3.96], [6.05, 8.23, 10.47], [3.26, 1.55, 5.17], [11.86, 4.67, 9.53], [7.06, 8.54, 8.05], [2.84, 5.44, 10.83], [9.98, 11.57, 9.57], [1.11, 7.47, 10.81], [5.4, 1.01, 3.92], [4.56, 9.21, 8.54], [7.04, 3.87, 8.18], [8.56, 8.42, 10.28], [1.21, 10.18, 10.35], [11.28, 6.11, 7.31], [3.4, 3.0, 9.8], [2.71, 7.31, 2.07]], "Si": [[3.58, 6.31, 3.02], [3.69, 3.25, 8.23], [7.73, 11.22, 0.64], [7.44, 11.79, 6.96], [4.68, 9.12, 10.24], [8.97, 0.13, 10.71], [7.26, 7.85, 9.51], [2.81, 3.84, 11.07], [11.39, 5.48, 1.81], [10.13, 8.38, 9.92], [7.98, 4.77, 9.15], [10.1, 10.76, 8.17], [8.97, 3.01, 11.37], [4.48, 3.67, 1.81], [2.55, 6.96, 10.33], [1.41, 9.08, 5.06], [5.79, 9.37, 7.48], [3.8, 1.31, 3.64], [10.79, 5.58, 8.73], [11.9, 11.81, 5.79], [1.99, 2.2, 5.88], [6.52, 2.59, 7.38], [11.84, 4.15, 11.08], [7.24, 2.13, 1.79], [1.16, 4.65, 4.05], [0.68, 9.02, 11.23], [6.75, 1.5, 4.61], [0.47, 6.36, 6.19], [3.16, 6.07, 7.5], [1.24, 8.05, 2.12], [4.31, 7.96, 5.4]]}}, "density": {"method": "The volume that VASP's r²SCAN+rVV10 gave after the learned potential's quench.", "known_error": "It was 4% from the measured density (root mean square) in 45 oxide glasses and dense films.", "g_per_cm3": 2.11}, "thermal_conductivity": {"method": "Calculated by the harmonic theory of Allen and Feldman, in r²SCAN+rVV10 without spin, by our plane-wave PAW DFT code. That relaxed the cell's atoms again at its volume, to 0.003 eV/Å, and found its force constants by perturbation theory, at 500 eV and Γ. They were interpolated to 4×4×4 wavevectors, with the long-ranged forces of the Born charges. A mode's diffusivity sums its couplings to the others by the heat flux, and we gave that sum's delta function a Gaussian's standard deviation of 1.4 meV, which is four spacings of the lower half of the modes. The modes have Bose–Einstein statistics, and the structure is frozen at every temperature. Anharmonicity, the long free paths of sound waves, any electrons' heat and a film's interfaces are left out.", "known_error": "It usually reads low, and it failed its check on films. For about 55 bulk oxide glasses at room temperature, it gave a median 0.8 of the measured value, and 0.65 to 1.1 for eight in ten. About a quarter of those were measured as diffusivities, which we multiplied by our own heat capacities. For 19 oxide and nitride films the median was 0.8 too, but that range was 0.5 to 1.6, and it predicted the changes between one laboratory's films no better than assuming none. In–Zn and In–Ga–Zn oxides read 0.45 to 0.75, and no oxide of Hf or Zr could be checked. Other temperatures are nearly unchecked, and the cold values can be much lower still, as Si₃N₄'s was at 100 K.", "at_300_k_w_per_m_k": 0.747, "along_x_y_and_z_at_300_k_w_per_m_k": [0.674, 0.677, 0.892], "by_temperature_w_per_m_k": {"100 K": 0.398, "150 K": 0.535, "200 K": 0.629, "250 K": 0.697, "300 K": 0.747, "400 K": 0.818, "500 K": 0.863, "600 K": 0.892}}, "dielectric_response": {"method": "Perturbation theory in r²SCAN+rVV10 by our DFT code, on a shifted 2×2×2 mesh, with the ions' part from the harmonic modes at Γ. One soft mode can dominate that part in a cell.", "known_error": "These weren't themselves checked against measurements. In 356 oxide cells both constants were a median 2% above those of a method in VASP, whose static constant erred by about 25% against measured oxides. That one was 1.6 to 1.8 times too high for five of nine films with much La or Zr, and only 0.4 to 0.6 of the four highest measured constants, those of Nb₂O₅, SrTa₂O₆, LaLuO₃ and a bismuth borate.", "electronic_dielectric_constant": 2.08, "static_dielectric_constant": 4.85, "mean_born_charges_e": {"K": 1.17, "O": -1.59, "Si": 3.11}}, "run_times": ["r²SCAN+rVV10 relaxation, perturbation theory with a field and Allen–Feldman sums in our DFT code (102 atoms): 491 s on 16 vCPUs (AMD EPYC)."]}